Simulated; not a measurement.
{"formula": "Li2SrNpF8", "space_group": "C2", "property": "relaxed structure and formation energy", "method": {"name": "r²SCAN+U (U = 1 eV on Np)", "program": "dft", "known_error": "On 18 oxides and halides of Np and Pu in our tests, each left out of the fit of its elements' energies, it missed measured formation enthalpies by 0.04 eV per atom on average, but, partly against estimated enthalpies, it put some halides 0.05 to 0.27 too low."}, "notes": ["A learned potential took the relaxation's first steps, and DFT finished it. No distortion of lower symmetry was looked for, except any that an order of spins or orbitals brings, so the crystal may be unstable against one.", "The values with spin–orbit coupling rest on a further run, with no atom moved and the spins started along c. All the others leave it out.", "The hull is built from a list of measured and predicted phases of these elements, in the same method. Most of those were relaxed by a learned potential and then loosely by DFT, which in a few left the potential's cell as it was.", "The energies of the metals with a U, and of O₂, F₂ and Cl₂, each have a shift that is fitted to measured formation enthalpies.", "In our tests on halides, partly against estimated enthalpies, the method favoured trivalent Np too much, by up to 0.25 eV per atom, which bears on the energy above the hull.", "A label such as Li1 counts that element's sites, in the structure's order.", "The formation energy is relative to bcc Li, fcc Sr (ferromagnetic in r²SCAN, unlike the real metal; the moments lower that metal by about 8 meV per Sr atom), Np's fitted energy and F₂'s fitted energy.", "Our list of phases has no other structure of this formula, so none was compared.", "The moments on neptunium are the spins alone, without the orbital moment, which opposes the spin and is usually as large or larger. The real moments on neptunium, and their order, may be quite different, or they may vanish.", "Neptunium has no stable isotope, so this crystal is radioactive.", "The formation energy isn't corrected for spin–orbit coupling.", "In our tests on NpO₂ and PuO₂, the gap in r²SCAN+U was 0.9 to 1.4 eV too narrow (against the measured gaps in McCleskey et al., J. Appl. Phys. 113, 013515, 2013).", "With spin–orbit coupling a gap in r²SCAN+U is usually too narrow, so it needn't be nearer the real one than the gap without.", "r²SCAN+U can choose the wrong magnetic order, or give one to a crystal that really has none."], "caution": "Some of these results are doubtful; see the notes after them.", "structure": {"cell": {"a": 7.392, "b": 11.372, "c": 5.22, "beta": 134.13}, "sites": [["Li", "2a", 0, 0, 0], ["Li", "2b", 0, 0.2363, 0.5], ["Sr", "2a", 0, 0.4931, 0], ["Np", "2b", 0, 0.7464, 0.5], ["F", "4c", 0.1364, 0.9044, 0.8652], ["F", "4c", 0.1644, 0.3133, 0.3862], ["F", "4c", 0.2258, 0.5827, 0.5815], ["F", "4c", 0.2241, 0.6689, 0.0519]], "relaxed_in": "r²SCAN+U (U = 1 eV on Np)", "before_relaxation": {"source": "a calculated one from the Alexandria database", "space_group": "C2", "cell": {"a": 7.52, "b": 11.441, "c": 5.31, "beta": 134.15}, "sites": [["Li", "2a", 0, 0, 0], ["Li", "2b", 0, 0.236, 0.5], ["Sr", "2a", 0, 0.493, 0], ["Np", "2b", 0, 0.7463, 0.5], ["F", "4c", 0.1381, 0.9036, 0.8637], ["F", "4c", 0.1699, 0.3131, 0.3905], ["F", "4c", 0.2228, 0.5828, 0.5761], ["F", "4c", 0.2239, 0.6682, 0.0454]]}}, "values": {"formation_energy_eV_per_atom": -3.794, "energy_above_hull_meV_per_atom": 8, "band_gap_eV": 2.53, "gap_is_direct": true, "least_direct_gap_eV": 2.53, "density_g_per_cm3": 5.17, "volume_Å3_per_atom": 13.12, "magnetic_order": "ferromagnetic", "kind_of_order_is_decided_in_this_method": false, "net_moment_μB_per_formula_unit": 3.0, "band_gap_with_spin_orbit_eV": 2.36, "dimensions_of_bonding": 3, "is_polar": true, "nearest_neighbours_Å": {"Li–F": 1.89, "Np–F": 2.24, "Sr–F": 2.45}, "neighbours": {"Li1 and Li2": "4 F at 1.89 to 1.92 Å [LiF₄, with angles of 100 to 132°]", "Sr": "8 F at 2.45 to 2.51 Å [SrF₈ triangular dodecahedron]", "Np": "8 F at 2.24 to 2.33 Å [NpF₈ triangular dodecahedron]", "F1, F2, F3 and F4": "1 Li at 1.89 to 1.92 Å, 1 Np at 2.24 to 2.33 Å and 1 Sr at 2.45 to 2.51 Å"}, "shortest_distances_of_other_pairs_Å": {"Li–Sr": 3.7, "Li–Np": 3.7, "Li–Li": 3.75, "Sr–Np": 3.86}, "lowest_mixture_of_other_formulas": [{"formula": "SrNpF6", "space_group": "P2_1/m", "share_of_atoms": 0.667, "formation_energy_eV_per_atom": -4.112, "structure_is_from": "our own calculations"}, {"formula": "LiF", "space_group": "Fm-3m", "share_of_atoms": 0.333, "formation_energy_eV_per_atom": -3.182, "structure_is_from": "the Materials Project"}], "energy_above_that_mixture_meV_per_atom": 8}, "notes_on_the_results": {"notes": ["The lowest orders that were compared lie within 1 meV per magnetic atom of each other, so in this method the crystal would order only below about 10 K, if at all, unless other pairs of spins couple more strongly.", "Through its 4 F, each Li shares corners with 4 Sr and 4 Np. Through its 8 F, Sr shares edges with 4 Np, and corners with 8 Li. Through its 8 F, Np shares edges with 4 Sr, and corners with 8 Li.", "The magnetic order is undecided, since the lowest states are too close to rank with confidence.", "Occupations of the f shells' natural orbitals, out of 1 for each spin, with U = 1 eV on Np: Np, majority 1.00, 0.99 × 2, 0.09, 0.07, 0.06, 0.05 and minority 0.08, 0.06, 0.05, 0.04 × 3, 0.03. These 5f orbitals are found without spin–orbit coupling, which would mix them, so the real states are combinations of them.", "The electrons with a U may settle in several states, and this is the lowest that a search found in this cell. An order of f orbitals can distort a crystal far more here than it really does.", "The band gap is direct, at the zone-boundary point k = (1, 0, −0.5). Both edges of the gap belong to the majority spin. The conduction bands are as low at the zone-boundary point k = (0.5, 0.5, 0), to within 0.01 eV. Here k is in the reciprocal axes of the conventional cell."]}, "run_times": {"relaxation_and_ground_state": ["The learned potential PET-OMat, first guess at the structure, which DFT may not use (12 atoms): 13 s on 4 vCPUs (AMD EPYC).", "r²SCAN+U single point, 13 runs: from 13 s (12 atoms, 36 k-points, light settings) to 1.9 min (12 atoms, 60 k-points, spin-polarised) on 4 vCPUs (Intel Xeon), summing to 9.5 min.", "r²SCAN+U single point, 3 runs (24 atoms, spin-polarised): from 11 s (24 k-points, light settings) to 78 s (128 k-points) on 16 vCPUs, summing to 1.8 min.", "r²SCAN+U search for the lowest filling of the orbitals, 2 runs (12 atoms, 16 k-points, spin-polarised, light settings): 24 to 64 s each on 4 vCPUs (Intel Xeon).", "r²SCAN+U relaxation, 3 runs (12 atoms, spin-polarised): from 48 s (245 k-points, 2 steps) to 3.5 min (60 k-points, 13 steps) on 16 vCPUs, summing to 5.3 min.", "r²SCAN+U single point with band energies, 2 runs (12 atoms, 256 k-points, spin-polarised): 29 s (bands at 123 k-points) and 48 s (bands at 35 k-points) on 16 vCPUs.", "r²SCAN+U single point with band energies (12 atoms, 36 k-points, bands at 16 k-points, spin-polarised): 61 s on 4 vCPUs (Intel Xeon).", "r²SCAN+U+SOC single point with band energies, 2 runs (12 atoms, 36 k-points): 93 s (bands at 16 k-points) and 3.9 min (with a search for the band edges over many further k-points) on 16 vCPUs (Intel Xeon).", "Together these used 4.5 vCPU-hours."]}}